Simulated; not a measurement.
{"material": "amorphous Hf₄₃Al₃₂Ti₂₅ oxide", "family": "amorphous high-κ oxides", "design": {"base": "Hf", "second": "Al", "second_percent": 32, "third": "Ti", "third_percent": 25, "fourth": null, "fourth_percent": 0, "nitrogen": 0}, "nominal_atomic_percent": {"Al": 11.27, "Hf": 15.14, "O": 64.79, "Ti": 8.8}, "method": "One cell of this glass, which learned potentials quenched from the melt and DFT then relaxed. One cell's values scatter about the glass's. Springs kept the hot anions from pairing. So fast a quench leaves more disorder than a real glass has, and the composition may really crystallise or unmix. VASP then calculated the cells in r²SCAN+rVV10 at one k-point, without spin. A cell counts as relaxed if no force is over 0.15 eV/Å. A learned potential proposes how the ions follow a strain or a field, and directions in which it slides are pinned. That can leave one cell's modulus a fifth too high. The moduli are Voigt's averages, an upper bound. Neighbours are counted within 1.32 times the cation's usual distance to its three nearest anions, and their means are over the cations. The mean bond length averages each kind of bond's median. The formation energy is from the elements' crystals and molecules, whose runs had their own cutoff and k-meshes, with no correction. The electrons' responses are plain r²SCAN's. The spectrum is of independent electrons on a finer mesh, with the empty bands raised by HSE06's shift. Tauc's line is fitted where α is 30,000 to 200,000 per cm, and no gap is given where it ends well below the cells' lowest transitions. The index is at 633 nm, from ε∞ in a finite field, with that spectrum's dispersion.", "check_against_measurements": {"summary": "Against measurements on dense films and bulk glasses of oxides and oxynitrides, this method's mean error, and its root-mean-square error in a change, were: density 1% low and 5% (45 cases); Young's modulus 18% low and 21% (29 cases); index 1% high and 3% (34 cases); dielectric constant κ 3% low and 37% (76 cases); Tauc gap 13% low and 23% (31 cases, and 1 with no value). Over amorphous materials of all sorts, they were 1% high and 2% for 50 bond lengths, and 1% high and 13% for 53 coordination numbers. No formation energy or thermal conductivity was compared.", "properties": {"density": {"bar": "met", "least_change_taken_as_resolved": "12%"}, "Young's modulus": {"bar": "missed, with an error in a change of 21% (23% among films), against a bar of 11% and 64% for predicting no change", "least_change_taken_as_resolved": "26%"}, "refractive index": {"bar": "missed, with an error in a change of 4.1% among films, against a bar of 3.5% and 19% for predicting no change", "least_change_taken_as_resolved": "7%"}, "dielectric constant κ": {"bar": "missed, with an error in a change of 37% (45% among films), against a bar of 15% and 90% for predicting no change", "least_change_taken_as_resolved": "57%"}, "Tauc gap": {"bar": "missed, with an error in a change of 23%, against a bar of 9% and 39% for predicting no change", "least_change_taken_as_resolved": "26%"}, "mean bond length": {"bar": "missed, with an error in a change of 2.7% among films, against a bar of 2% and 22% for predicting no change", "least_change_taken_as_resolved": "4%"}, "mean coordination number": {"bar": "missed, with an error in a change of 13% (15% among films), against a bar of 10% and 69% for predicting no change", "least_change_taken_as_resolved": "17%"}}}, "atoms_in_the_cell": {"Al": 12, "Hf": 15, "O": 66, "Ti": 9}, "density_g_per_cm3": 6.45, "youngs_modulus_gpa": 159.247, "mean_coordination": 5.694, "mean_bond_length_angstrom": 1.979, "formation_energy_ev_per_atom": -3.478, "static_dielectric_constant": 16.823, "refractive_index": 2.069, "tauc_gap_ev": 4.414, "bulk_modulus_gpa": 134.807, "shear_modulus_gpa": 61.102, "electronic_dielectric_constant": 4.135, "hse06_gap_between_levels_at_gamma_ev": 4.567, "failures": [], "structure_from_the_learned_potential": {"cubic_cell_side_angstrom": 10.518, "positions_angstrom": {"Al": [[4.088, 5.967, 10.314], [5.616, 9.791, 5.638], [2.066, 2.567, 3.308], [0.795, 5.438, 4.714], [2.363, 5.14, 2.187], [2.952, 3.121, 0.216], [7.216, 8.777, 8.391], [6.517, 6.903, 6.057], [7.095, 2.93, 6.936], [4.749, 5.849, 3.954], [1.598, 3.358, 6.345], [5.045, 8.954, 2.915]], "Hf": [[7.853, 4.326, 4.231], [9.334, 6.003, 6.775], [3.986, 1.845, 7.661], [9.816, 5.742, 1.379], [8.168, 8.184, 3.884], [9.664, 1.115, 7.813], [3.226, 5.797, 6.809], [4.115, 8.592, 8.339], [8.589, 2.473, 1.662], [7.983, 4.452, 9.339], [7.02, 7.569, 0.653], [5.59, 1.734, 4.055], [2.305, 8.363, 1.069], [1.785, 0.2, 9.537], [5.558, 4.131, 1.563]], "O": [[5.354, 0.245, 2.597], [5.78, 9.209, 7.284], [8.83, 7.213, 2.252], [8.792, 2.116, 3.791], [9.398, 9.87, 3.329], [7.836, 0.934, 0.616], [10.321, 1.425, 1.741], [8.777, 9.057, 5.697], [6.302, 5.316, 3.243], [1.752, 4.162, 9.777], [0.256, 9.875, 8.279], [0.807, 5.667, 2.831], [0.286, 1.597, 9.546], [6.943, 3.377, 0.23], [8.277, 1.745, 6.379], [2.813, 6.372, 0.97], [5.887, 2.342, 8.081], [4.249, 4.265, 10.44], [7.884, 6.33, 5.053], [1.714, 9.426, 5.494], [1.257, 5.214, 6.605], [3.907, 6.463, 8.657], [6.296, 8.265, 4.932], [6.871, 0.234, 4.72], [10.275, 0.381, 5.989], [2.989, 1.9, 9.456], [7.555, 7.231, 7.465], [9.619, 3.825, 0.256], [6.714, 8.511, 2.421], [4.066, 9.571, 4.482], [1.984, 3.425, 1.749], [8.789, 4.39, 2.505], [3.612, 1.993, 3.971], [2.437, 8.638, 9.58], [4.721, 0.877, 5.935], [5.078, 5.871, 5.753], [2.254, 1.611, 6.342], [6.661, 2.808, 2.718], [1.495, 3.666, 4.564], [1.704, 8.646, 2.984], [0.348, 6.995, 0.126], [1.488, 0.879, 3.604], [5.384, 0.458, 9.992], [4.216, 7.435, 3.424], [5.583, 6.155, 0.742], [3.915, 4.706, 2.891], [7.862, 10.514, 8.467], [8.121, 5.973, 0.11], [2.578, 6.193, 4.761], [8.378, 2.519, 8.76], [6.435, 3.194, 5.285], [0.272, 2.849, 7.405], [4.227, 8.941, 1.3], [7.536, 4.62, 7.316], [4.331, 2.331, 1.323], [0.471, 9.516, 0.536], [3.278, 10.422, 8.063], [9.656, 4.686, 5.212], [5.923, 8.259, 9.583], [3.324, 3.726, 7.048], [3.373, 7.851, 6.602], [8.48, 8.423, 9.814], [0.041, 7.203, 5.266], [2.543, 0.206, 0.941], [10.275, 7.601, 7.76], [9.762, 5.04, 8.537]], "Ti": [[0.354, 10.415, 2.342], [10.262, 8.313, 9.561], [4.424, 0.513, 1.019], [0.0, 8.887, 6.294], [2.749, 0.487, 5.047], [7.022, 1.263, 9.598], [2.69, 8.066, 4.529], [0.262, 3.514, 9.224], [8.756, 0.685, 4.897]]}}, "structure_relaxed_by_dft": {"cubic_cell_side_angstrom": 10.493, "positions_angstrom": {"Al": [[4.105, 5.97, 10.299], [5.607, 9.745, 5.621], [2.077, 2.563, 3.293], [0.812, 5.425, 4.693], [2.365, 5.133, 2.184], [2.953, 3.121, 0.21], [7.196, 8.754, 8.381], [6.527, 6.85, 6.064], [7.08, 2.917, 6.925], [4.727, 5.826, 3.97], [1.591, 3.35, 6.331], [5.003, 8.93, 2.877]], "Hf": [[7.836, 4.306, 4.237], [9.35, 5.978, 6.754], [3.973, 1.837, 7.645], [9.78, 5.719, 1.372], [8.127, 8.181, 3.872], [9.62, 1.114, 7.798], [3.226, 5.776, 6.81], [4.098, 8.58, 8.324], [8.559, 2.476, 1.656], [7.94, 4.451, 9.301], [7.027, 7.557, 0.667], [5.59, 1.711, 4.043], [2.246, 8.323, 1.063], [1.76, 0.206, 9.516], [5.551, 4.125, 1.569]], "O": [[5.316, 0.241, 2.57], [5.765, 9.192, 7.277], [8.791, 7.197, 2.243], [8.767, 2.116, 3.782], [9.383, 9.857, 3.308], [7.796, 0.925, 0.623], [10.301, 1.453, 1.729], [8.769, 9.044, 5.676], [6.286, 5.3, 3.26], [1.75, 4.166, 9.753], [0.238, 9.856, 8.256], [0.808, 5.657, 2.822], [0.26, 1.599, 9.523], [6.933, 3.36, 0.228], [8.24, 1.718, 6.359], [2.825, 6.357, 0.975], [5.863, 2.364, 8.076], [4.247, 4.265, 10.418], [7.898, 6.319, 5.041], [1.717, 9.421, 5.483], [1.245, 5.206, 6.593], [3.909, 6.461, 8.644], [6.284, 8.214, 4.95], [6.858, 0.196, 4.677], [10.264, 0.391, 5.969], [2.969, 1.891, 9.442], [7.564, 7.214, 7.462], [9.574, 3.813, 0.242], [6.678, 8.504, 2.423], [4.061, 9.549, 4.467], [1.987, 3.42, 1.738], [8.751, 4.387, 2.496], [3.611, 1.984, 3.968], [2.406, 8.627, 9.553], [4.722, 0.865, 5.93], [5.075, 5.836, 5.762], [2.25, 1.612, 6.335], [6.646, 2.793, 2.709], [1.507, 3.657, 4.551], [1.704, 8.628, 2.988], [0.378, 6.997, 0.163], [1.49, 0.885, 3.596], [5.345, 0.451, 9.941], [4.205, 7.414, 3.426], [5.601, 6.133, 0.75], [3.911, 4.682, 2.891], [7.827, 10.491, 8.457], [8.119, 5.962, 0.1], [2.604, 6.152, 4.748], [8.332, 2.523, 8.707], [6.414, 3.169, 5.278], [0.257, 2.843, 7.381], [4.182, 8.91, 1.275], [7.531, 4.618, 7.262], [4.318, 2.322, 1.311], [0.444, 9.502, 0.527], [3.252, 10.398, 8.037], [9.658, 4.676, 5.179], [5.913, 8.235, 9.574], [3.316, 3.715, 7.04], [3.36, 7.836, 6.574], [8.476, 8.403, 9.787], [0.095, 7.201, 5.244], [2.495, 0.206, 0.957], [10.287, 7.574, 7.735], [9.732, 5.031, 8.527]], "Ti": [[0.355, 10.414, 2.319], [10.25, 8.277, 9.52], [4.379, 0.506, 1.007], [0.021, 8.88, 6.272], [2.75, 0.492, 5.032], [6.979, 1.268, 9.585], [2.687, 8.034, 4.532], [0.261, 3.512, 9.202], [8.748, 0.676, 4.88]]}}, "run_times": ["melt and quench on the learned potential PET-MAD-S 1.6 (with VASP's single points, to correct its pressure), 6 runs (97 to 102 atoms): 10,773 to 11,906 s each on 4 vCPUs (AMD EPYC).", "r²SCAN+rVV10 relaxation in VASP, 6 runs (97 to 102 atoms): 352 to 3,327 s each on 16 vCPUs (AMD EPYC, Intel Xeon).", "r²SCAN response to a field in VASP, 4 runs (97 to 102 atoms): 1,073 to 1,640 s each on 16 vCPUs (AMD EPYC).", "r²SCAN+rVV10 force constants in VASP, 4 runs (97 to 102 atoms): 904 to 1,972 s each on 16 vCPUs (AMD EPYC).", "r²SCAN+rVV10 elastic constants in VASP, 5 runs (97 to 102 atoms): 872 to 1,886 s each on 16 vCPUs (AMD EPYC, Intel Xeon).", "HSE06 levels in VASP, 4 runs (97 to 102 atoms): 169 to 393 s each on 16 vCPUs (AMD EPYC, Intel Xeon).", "r²SCAN optical spectrum in VASP, 4 runs (97 to 102 atoms): 404 to 990 s each on 16 vCPUs (AMD EPYC, Intel Xeon).", "r²SCAN+rVV10 elastic constants in VASP, with no result: 3,796 s on 16 vCPUs (AMD EPYC)."]}